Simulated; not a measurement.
{"formula": "Rb2AgCuF8", "space_group": "Immm", "property": "band gap", "method": {"name": "HSE06, without phonons or spin–orbit coupling, but for the values that name the coupling", "program": "dft", "known_error": "In our one test on a compound with trivalent Cu, Ag or Au, the mixed-valent AgO, HSE06's gap was a few tenths of an eV narrower than the measured one, though it often overstates other metals' gaps between d levels."}, "notes": ["If this gap lies between the filled and the empty d levels of Ag and Cu, HSE06 may overstate it, since in pyrite it sets such levels over 1 eV farther apart than GW does (Zhang and Jiang, 2021, Front. Chem. 9, 747972).", "Coordinates of k are in the reciprocal axes of the conventional cell."], "structure": {"cell": {"a": 5.077, "b": 6.224, "c": 11.987}, "sites": [["Rb", "4i", 0, 0, 0.2823], ["Ag", "2b", 0, 0.5, 0.5], ["Cu", "2d", 0.5, 0, 0.5], ["F", "4h", 0, 0.1934, 0.5], ["F", "4j", 0.5, 0, 0.1607], ["F", "8l", 0, 0.3025, 0.1049]], "relaxed_in": "r²SCAN", "starting_structure": "a calculated one, made by putting other elements into a structure from the Materials Project or the Crystallography Open Database and relaxing it with the learned potential PET-OMat"}, "values": {"band_gap_eV": 3.85, "gap_type": "direct", "valence_top_at": "zone-boundary point k = (0, 0, 1)", "conduction_bottom_at": "zone-boundary point k = (0, 0, 1)", "least_direct_gap_eV": 3.85, "band_gap_with_spin_orbit_eV": 3.83}, "ground_state": {"method": "r²SCAN", "program": "dft", "energy_above_hull_meV_per_atom": 33, "band_gap_eV": 1.95, "magnetic_order": "none"}, "notes_on_the_results": {"notes": ["The gap with spin–orbit coupling is HSE06's, less the 0.02 eV that the coupling takes from the gap in r²SCAN on this structure.", "In hindsight, the test on AgO probably shows no error of HSE06's."]}, "run_times": {"this_property": ["HSE06 single point with band energies (12 atoms, 48 k-points, bands at 3 k-points): 15 s on 16 vCPUs (Intel Xeon).", "r²SCAN+SOC single point with band energies (12 atoms, 48 k-points, with a search for the band edges over many further k-points): 12 s on 16 vCPUs (Intel Xeon).", "Together these used 7.2 vCPU-minutes.", "Of these, the runs added for a study of the band edges with spin–orbit coupling (methods run: r²SCAN+SOC) used 3.2 vCPU-minutes.", "A calculation may also rest on runs that weren't added for it."]}}